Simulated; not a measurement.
{"formula": "KGdP4O12", "space_group": "C2/c", "property": "magnetic ordering temperature, exchange couplings and magnons", "method": {"name": "r²SCAN fit to collinear orders' energies, with a classical Monte Carlo", "program": "The DFT code and UppASD 6.0.2", "known_error": "Our tests had too few crystals with such spins to give its error."}, "notes": ["These values belong to the calculated collinear order, which may well not be the real one, and another order would have others.", "The couplings are from the energies of collinear orders, with the relaxed crystal held. 15 runs were made, in cells of up to 72 atoms. The k-meshes have 12 to 24 points.", "The remaining notes are on the crystal's structure and ground state.", "The gap in r²SCAN is typically 20 to 30% too narrow, by our tests.", "r²SCAN can choose the wrong magnetic order, or give one to a crystal that really has none."], "caution": "Some of these results are doubtful; see the notes after them.", "values": {"curie_temperature_K": null}, "structure": {"cell": {"a": 7.847, "b": 12.37, "c": 10.522, "beta": 110.78}, "sites": [["K", "4e", 0, 0.1837, 0.25], ["Gd", "4e", 0, 0.8805, 0.25], ["P", "8f", 0.0422, 0.3285, 0.9991], ["P", "8f", 0.2179, 0.4771, 0.4399], ["O", "8f", 0.0588, 0.2429, 0.5983], ["O", "8f", 0.0688, 0.428, 0.9125], ["O", "8f", 0.0948, 0.3722, 0.4293], ["O", "8f", 0.1491, 0.0126, 0.4184], ["O", "8f", 0.2117, 0.2989, 0.1138], ["O", "8f", 0.2196, 0.0264, 0.6771]], "relaxed_in": "r²SCAN", "starting_structure": "a measured one from the Crystallography Open Database"}, "ground_state": {"method": "r²SCAN", "program": "dft", "energy_above_hull_meV_per_atom": 0, "magnetic_order": "ferromagnetic", "kind_of_order_is_decided_in_this_method": false}, "notes_on_the_results": {"notes": ["The fit is too poor for any of the figures below to be given as a value. Such a misfit comes from couplings of more than two spins, from orbitals that are filled differently in different orders, or from longer couplings than could be fitted.", "They are fitted to E = −Σ J e·e over pairs of unit vectors, so a positive J favours parallel spins. There are 6 couplings, out to 8.3 Å, which take in those of longer bonds. Of the couplings, 4 are too small to tell from none, and taken as none. The fit misses the energies by 0.00 meV per spin, where those energies span 0.01 meV per spin. The spins are Gd 7.0 μB, by the orders' net moments.", "No coupling reaches 0.01 meV, so its spins are as good as free, and there are no values.", "The remaining notes are on the crystal's structure and ground state.", "The magnetic order is undecided, since the lowest states are too close to rank with confidence."]}, "run_times": {"this_property": ["r²SCAN single point, 15 runs (spin-polarised): from 13 s (36 atoms, 24 k-points) to 31 s (72 atoms, 12 k-points) on 16 vCPUs (AMD EPYC), summing to 5.9 min."]}}